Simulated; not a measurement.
{"formula": "Ag2BiV3S6", "space_group": "P-62m", "property": "magnetic moments under pressure", "method": {"name": "r²SCAN, from cells of slightly less and more volume with the shape and atoms relaxed, at 0 K", "program": "dft", "known_error": "In our tests of r²SCAN on three strongly magnetic metals, the net moment's fall with pressure was within 12% of the measured one in two of them, but three times too small in YFe₂, and in 29 crystals whose d ln m/d ln V was 1 or more, another meta-GGA found no magnetic order in half, and typically differed by a factor of two in the rest."}, "notes": ["The values leave out spin–orbit coupling.", "The remaining notes are on the crystal's structure and ground state.", "Without a U, r²SCAN can turn an insulating sulfide or selenide with moments into a metal, as r²SCAN did GaV₄S₈ in our tests, though most such metals had no gap in HSE06 either.", "r²SCAN can give a metal moments that are too large, or that the real one lacks, and can choose the wrong order."], "caution": "The crystal's structure or ground state is in some doubt; see the notes after the results.", "structure": {"cell": {"a": 5.518, "c": 8.306}, "sites": [["Ag", "2c", "1/3", "2/3", 0], ["Bi", "1a", 0, 0, 0], ["V", "3g", 0.3409, 0, 0.5], ["S", "2e", 0, 0, 0.331], ["S", "4h", "1/3", "2/3", 0.322]], "relaxed_in": "r²SCAN", "starting_structure": "a calculated one, made by putting other elements into a structure from the Materials Project or the Crystallography Open Database and relaxing it with the learned potential PET-OMat"}, "values": {"log_moment_slope_with_log_volume": 6.97, "hydrostatic_bulk_modulus_GPa": 65.6}, "ground_state": {"method": "r²SCAN", "program": "dft", "energy_above_hull_meV_per_atom": 72, "magnetic_order": "antiferromagnetic"}, "notes_on_the_results": {"notes": ["With 2% less and more volume (steps of 0.02 in ln V), and the shape and atoms relaxed, in the same magnetic order, the pressure changes by +1.36 and −1.26 GPa, which is a bulk modulus of 65.6 GPa. Each 1% of volume changes a by 0.35% and c by 0.31%.", "The integral of the spin density's size, which is 0.24 μB per atom, changes by −15.37% when squeezed and by +12.51% when stretched, so d ln m/d ln V is 6.97.", "The remaining notes are on the crystal's structure and ground state.", "In its magnetic order, a distortion shifts atoms by up to 0.07 Å, which is averaged out in the structure that is given."]}, "run_times": {"this_property": ["r²SCAN relaxation in a fixed cell, 9 runs (24 atoms, 210 k-points, spin-polarised): from 61 s (3 steps) to 4.9 min (5 steps) on 16 vCPUs, summing to 29 min."]}}